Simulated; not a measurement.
{"formula": "Y2Co2SiC", "space_group": "Immm", "property": "magnetic moments under pressure", "method": {"name": "r²SCAN, from cells of slightly less and more volume with the shape and atoms relaxed, at 0 K", "program": "dft", "known_error": "In our tests of r²SCAN on three strongly magnetic metals, the net moment's fall with pressure was within 12% of the measured one in two of them, but three times too small in YFe₂, and in 29 crystals whose d ln m/d ln V was 1 or more, another meta-GGA found no magnetic order in half, and typically differed by a factor of two in the rest."}, "notes": ["The remaining notes are on the crystal's structure and ground state.", "r²SCAN can give a metal moments that are too large, or that the real one lacks, and can choose the wrong order."], "structure": {"cell": {"a": 3.781, "b": 6.089, "c": 8.601}, "sites": [["Y", "4i", 0, 0, 0.3074], ["Co", "4g", 0, 0.2085, 0], ["Si", "2b", 0, 0.5, 0.5], ["C", "2d", 0.5, 0, 0.5]], "relaxed_in": "r²SCAN", "starting_structure": "a calculated one, made by putting other elements into a structure from the Materials Project or the Crystallography Open Database and relaxing it with the learned potential PET-OMat"}, "values": {"log_moment_slope_with_log_volume": 3.16, "hydrostatic_bulk_modulus_GPa": 121}, "ground_state": {"method": "r²SCAN", "program": "dft", "energy_above_hull_meV_per_atom": 0, "magnetic_order": "antiferromagnetic"}, "notes_on_the_results": {"notes": ["With 2% less and more volume (steps of 0.02 in ln V), and the shape and atoms relaxed, in the same magnetic order, the pressure changes by +2.53 and −2.31 GPa, which is a bulk modulus of 121 GPa. Each 1% of volume changes a by 0.22%, b by 0.29% and c by 0.49%.", "The integral of the spin density's size, which is 0.46 μB per atom, changes by −6.48% when squeezed and by +6.18% when stretched, so d ln m/d ln V is 3.16."]}, "run_times": {"this_property": ["r²SCAN relaxation in a fixed cell, 7 runs (12 atoms, 504 k-points, spin-polarised): from 38 s (2 steps) to 2.0 min (4 steps) on 16 vCPUs, summing to 8.0 min."]}}